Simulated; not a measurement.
{"formula": "C12H24MnN6O8", "space_group": "P-1", "property": "magnetic ordering temperature, exchange couplings and magnons", "method": {"name": "r²SCAN+rVV10 fit to collinear orders' energies, with a classical Monte Carlo", "program": "The DFT code and UppASD 6.0.2", "known_error": "On insulators in our tests, it came within a quarter of the measured ordering temperature for 8 of 17, and was mostly too high."}, "notes": ["These values belong to the calculated collinear order, which may well not be the real one, and another order would have others.", "The couplings are from the energies of collinear orders, with the relaxed crystal held. 14 runs were made, in cells of up to 102 atoms. The k-meshes have 12 to 18 points.", "The model leaves out anisotropy, which can hold a collinear order against a small gain.", "The Curie–Weiss temperature is much rougher than an ordering temperature, and can have the wrong sign where couplings compete.", "A coupling's neighbours are the number of such pairs that an atom of its first site has, on average.", "With the same couplings, quantum spins S would have mean-field and Curie–Weiss temperatures (S + 1)/S times as large as these classical ones.", "For Cr, Mn, Fe and Ni, r²SCAN's couplings are about 1.2 to 2.2 times too strong (judging by Alaei et al., arXiv:2504.15764). Classical spins order too low, which partly hides that in the temperature.", "The remaining notes are on the crystal's structure and ground state.", "Without a U, the gap in r²SCAN+rVV10 of a compound with moments on an open d shell can be several times too narrow.", "r²SCAN+rVV10 can choose the wrong magnetic order, or give one to a crystal that really has none."], "caution": "Some of these results are doubtful; see the notes after them.", "structure": {"cell": {"a": 6.907, "b": 8.558, "c": 9.054, "alpha": 100.74, "beta": 97.19, "gamma": 117.03}, "sites": [["N", "2i", 0.1004, 0.4894, 0.6643], ["N", "2i", 0.1709, 0.2897, 0.9694], ["N", "2i", 0.2496, 0.6253, 0.9276], ["H", "2i", 0.0439, 0.8543, 0.6581], ["H", "2i", 0.0415, 0.1849, 0.7329], ["H", "2i", 0.016, 0.3743, 0.5736], ["H", "2i", 0.1156, 0.6095, 0.6511], ["H", "2i", 0.2855, 0.8789, 0.648], ["H", "2i", 0.2576, 0.8362, 0.9326], ["H", "2i", 0.3097, 0.425, 0.2037], ["H", "2i", 0.3671, 0.0106, 0.0702], ["H", "2i", 0.3128, 0.136, 0.5553], ["H", "2i", 0.3842, 0.7299, 0.1628], ["H", "2i", 0.3599, 0.3444, 0.5179], ["H", "2i", 0.4166, 0.7085, 0.4588], ["Mn", "1a", 0, 0, 0], ["C", "2i", 0.1193, 0.3064, 0.8299], ["C", "2i", 0.1574, 0.476, 0.8065], ["C", "2i", 0.2688, 0.4409, 0.09], ["C", "2i", 0.3072, 0.6067, 0.0669], ["C", "2i", 0.3348, 0.1396, 0.3254], ["C", "2i", 0.4046, 0.2368, 0.4958], ["O", "2i", 0.1293, 0.8251, 0.5899], ["O", "2i", 0.1537, 0.1195, 0.2472], ["O", "2i", 0.2742, 0.9604, 0.9626], ["O", "2i", 0.451, 0.0788, 0.2676]], "relaxed_in": "r²SCAN+rVV10", "starting_structure": "a measured one from the Crystallography Open Database"}, "values": {"curie_temperature_K": null, "mean_field_temperature_K": null, "curie_weiss_temperature_K": -1.6, "model_keeps_the_order": false, "magnon_bandwidth_meV": null, "mean_spins_with_what_they_induce_μB": {"Mn": 5.0}, "chief_couplings": [{"pair": "Mn–Mn", "distance_Å": 6.91, "neighbours": 2, "J_meV": -0.18}, {"pair": "Mn–Mn", "distance_Å": 8.2, "neighbours": 2, "J_meV": -0.02}, {"pair": "Mn–Mn", "distance_Å": 8.56, "neighbours": 2, "J_meV": -0.01}, {"pair": "Mn–Mn", "distance_Å": 9.05, "neighbours": 2, "J_meV": 0.0}]}, "ground_state": {"method": "r²SCAN+rVV10", "program": "dft", "energy_above_hull_meV_per_atom": 132, "magnetic_order": "ferromagnetic", "kind_of_order_is_decided_in_this_method": false}, "notes_on_the_results": {"notes": ["They are fitted to E = −Σ J e·e over pairs of unit vectors, so a positive J favours parallel spins. There are 4 couplings, out to 9.1 Å, which take in those of longer bonds. The fit misses the energies by 0.00 meV per spin, where those energies span 0.40 meV per spin. One of the orders lies 0.40 meV per spin below the calculated order.", "All of one atom's couplings add up to: Mn −0.42 meV.", "Cooled in UppASD, the model ends in another collinear order, 0.40 meV per spin below this order. In that state the Mn–Mn pairs at 6.91 Å that are parallel in this order have a mean cosine of −1.00, and the Mn–Mn pairs at 8.20 Å that are parallel in this order have a mean cosine of −1.00.", "In a classical Monte Carlo (UppASD) the cooled state orders at 0.46 K, against 1.5 K in mean field. Since that state isn't the collinear order that was calculated, neither of its temperatures is given as a value. In one direction its order has next to no stiffness, since its layers or chains are hardly coupled or since couplings cancel, and a lone layer or chain of such spins never quite orders. So the Monte Carlo's figure is only an estimate: the temperature at which the order spreads across the finite sample that was simulated, or across one of its layers. Whether and where the real crystal orders would depend on its anisotropy and on quantum fluctuations, which are left out.", "The remaining notes are on the crystal's structure and ground state.", "Its volume ends 8% smaller than in the measured structure from which it began. The calculation leaves out thermal and zero-point expansion.", "The magnetic order is undecided, since the lowest states are too close to rank with confidence.", "The gap depends on the order: in r²SCAN+rVV10 and on the same k-points, another state, with opposed spins and no net moment, has a gap that is 0.17 eV wider."]}, "run_times": {"this_property": ["r²SCAN+rVV10 single point, 14 runs (102 atoms, spin-polarised): from 14 s (12 k-points) to 27 s (18 k-points) on 16 vCPUs (AMD EPYC), summing to 4.3 min.", "UppASD, classical Heisenberg Monte Carlo temperature scan with the model's ground state (1 spin and 4 couplings per cell, supercells of some thousands of spins): 42 s on 16 vCPUs (AMD EPYC).", "Together these used 81 vCPU-minutes."]}}